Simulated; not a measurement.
{"formula": "Sr2CaRh4As3", "space_group": "P-4m2", "property": "plasma frequency and Fermi velocity", "method": {"name": "r²SCAN", "program": "The DFT code and BoltzTraP2 26.3.1", "known_error": "In our tests on 28 metals, its plasma frequencies missed the measured ones by 13% in the median and were mostly too high, most of all in the magnets Fe and FeSn, at 1.7 and 2.6 times the measured."}, "notes": ["BoltzTraP2 interpolated the bands from 270 irreducible k-points. The sums over the Fermi surface are at 300 K, without spin–orbit coupling. The plasma frequency is Drude's, unscreened. All electrons are taken to have one mean free path λ, which isn't calculated. Correlations that make electrons heavier are left out."], "values": {"plasma_frequency_eV": 2.57, "rms_fermi_velocity_1e5_m_per_s": 3.62, "resistivity_times_mean_free_path_1e-16_ohm_m2": 28.9, "lowest_plasma_frequency_eV": 2.41, "highest_plasma_frequency_eV": 2.87, "resistivity_times_mean_free_path_along_best_axis_1e-16_ohm_m2": 24.0, "resistivity_times_mean_free_path_along_worst_axis_1e-16_ohm_m2": 32.1}, "structure": {"cell": {"a": 4.214, "c": 11.014}, "sites": [["Sr", "2g", 0, 0.5, 0.2595], ["Ca", "1a", 0, 0, 0], ["Rh", "1c", 0.5, 0.5, 0.5], ["Rh", "1d", 0, 0, 0.5], ["Rh", "2g", 0, 0.5, 0.8416], ["As", "1b", 0.5, 0.5, 0], ["As", "2g", 0, 0.5, 0.6243]], "relaxed_in": "r²SCAN", "starting_structure": "a calculated one from the Alexandria database"}, "ground_state": {"method": "r²SCAN", "program": "dft", "energy_above_hull_meV_per_atom": 87, "magnetic_order": "none"}, "notes_on_the_results": {"notes": ["The plasma frequency is 2.41 eV in the ab plane and 2.87 along c, with a root mean square of 2.57. On their own k-mesh, these sums have 0.38 states per eV and atom at the Fermi level.", "The resistivity times λ is 32.1 × 10⁻¹⁶ Ω m² in the ab plane and 24.0 along c, with a harmonic mean of 28.9."]}, "run_times": {"this_property": ["r²SCAN single point with band energies (10 atoms, 256 k-points, bands at 50 k-points): 28 s on 4 vCPUs (AMD EPYC).", "r²SCAN single point with band energies, 4 runs (10 atoms, 256 k-points): from 12 s (bands at 115 k-points) to 55 s (bands at 320 k-points) on 16 vCPUs, summing to 1.9 min.", "BoltzTraP2, band interpolation and Boltzmann transport, 3 runs (10 atoms, 7 bands): from 3 s (50 irreducible k-points) to 3 s (270 irreducible k-points) on 4 vCPUs (AMD EPYC), summing to 9 s.", "Together these used 33 vCPU-minutes."]}}